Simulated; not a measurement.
{"material": "AuSn₂ with Cu on 3 of 8 Au sites and Al on 8 of 16 Sn sites", "family": "alloyed compounds of solder joints and wire bonds", "design": {"compound": "AuSn2", "pad_additive": "Cu", "pad_percent": 40, "solder_additive": "Al", "solder_percent": 50}, "formula": "Au5Cu3Sn8Al8", "started_from": "a measured structure of the plain compound (Zeitschrift für Naturforschung B 61, 108, 2006; Crystallography Open Database 7209398)", "space_group_of_that_start": "Pbca", "method": "r²SCAN, at 0 K, with the cell and atoms relaxed and without spin–orbit coupling", "check_against_measurements": {"summary": "For plain compounds the change of volume passed its check against diffraction, where differences between two missed by 1.6 percentage points (root mean square, 106 crystals), or 2.1 for those of Fe and Co (19). So did an additive's effect on it in alloys without Fe or Co, missing by 0.8 in 10 series. The heat was compared with calorimetry on 52 crystals, and on 11 additions, whose effects it missed by 3.7 kJ for each mole of atoms, against a bar of 2.5, and the energy above rivals is unchecked.", "properties": {"change of volume": {"bar": "missed, with an error in an additive's effect of 1.01 percentage points in alloys with Fe or Co, the only ones that missed, against a bar of 1 and 1.7 for predicting no change", "least_change_taken_as_resolved": "2.2 percentage points"}, "heat of reaction": {"bar": "missed, with an error in a change of 11 kJ for each mole of atoms, against a bar of 8 and 27 for predicting no change", "least_change_taken_as_resolved": "11.1 kJ/mol of atoms"}}}, "warnings": "The compound is in the lowest of the ordered structures that were tried, which isn't always the one that is known, and it may form only when hot or under pressure. Most measured compounds of Cu, Ni, Fe and Co give out more heat than is calculated, so a positive heat needn't mean that one doesn't form. The rivals are the elements and a list of binary compounds, calculated in the same way, with no solid solutions or ternary compounds. Phonons aren't tested.", "volume_change_on_forming_from_the_solid_elements_percent": 5.32, "heat_of_formation_kJ_per_mole_of_atoms": -8.79, "energy_above_its_rivals_kJ_per_mole_of_atoms": 18.09, "rivals_lowest_mixture_by_shares_of_the_atoms": {"Sn": 0.194, "AuAl2": 0.417, "AuSn2": 0.208, "Cu9Al4": 0.181}, "largest_move_of_an_atom_on_relaxing_angstrom": 0.4, "largest_strain_of_the_cells_shape_percent": 9.0, "passes_the_test_of_stability": false, "test_of_stability": "On relaxing, no atom moves by over 0.6 Å and the cell's shape strains by at most 12%. The crystal also lies at most 5 kJ for each mole of atoms above its rivals, or, if the compound without additives already lies above its own rivals, at most 5 kJ more than that.", "volume_cubic_angstrom_per_atom": 20.618, "density_g_per_cm3": 7.856, "structure_before_relaxing": {"cell_angstrom": [[6.5558, 0.0, 0.0], [0.0, 6.6632, 0.0], [0.0, 0.0, 11.189]], "symbols": ["Au", "Au", "Au", "Cu", "Au", "Cu", "Au", "Cu", "Sn", "Sn", "Sn", "Sn", "Sn", "Sn", "Sn", "Sn", "Al", "Al", "Al", "Al", "Al", "Al", "Al", "Al"], "fractional_positions": [[0.0118, 0.1081, 0.1165], [0.9882, 0.8919, 0.8835], [0.4882, 0.8919, 0.6165], [0.5118, 0.1081, 0.3835], [0.5118, 0.3919, 0.8835], [0.4882, 0.6081, 0.1165], [0.9882, 0.6081, 0.3835], [0.0118, 0.3919, 0.6165], [0.1291, 0.0278, 0.6723], [0.8709, 0.9722, 0.3277], [0.3709, 0.9722, 0.1723], [0.6291, 0.0278, 0.8277], [0.6291, 0.4722, 0.3277], [0.3709, 0.5278, 0.6723], [0.8709, 0.5278, 0.8277], [0.1291, 0.4722, 0.1723], [0.1474, 0.2488, 0.4106], [0.8526, 0.7512, 0.5894], [0.3526, 0.7512, 0.9106], [0.6474, 0.2488, 0.0894], [0.6474, 0.2512, 0.5894], [0.3526, 0.7488, 0.4106], [0.8526, 0.7488, 0.0894], [0.1474, 0.2512, 0.9106]]}, "structure_after_relaxing": {"cell_angstrom": [[5.9901, -0.0298, -0.0157], [-0.0281, 7.0414, 0.0214], [-0.0249, 0.0364, 11.732]], "symbols": ["Au", "Au", "Au", "Cu", "Au", "Cu", "Au", "Cu", "Sn", "Sn", "Sn", "Sn", "Sn", "Sn", "Sn", "Sn", "Al", "Al", "Al", "Al", "Al", "Al", "Al", "Al"], "fractional_positions": [[-0.00226, 0.09513, 0.11097], [0.99744, 0.90713, 0.88938], [0.50042, 0.91242, 0.59713], [0.50888, 0.086, 0.38846], [0.50071, 0.41169, 0.90031], [0.49003, 0.58836, 0.11116], [0.99853, 0.58387, 0.40027], [0.01139, 0.41134, 0.60723], [0.07447, 0.05708, 0.66975], [0.92272, 0.96005, 0.33152], [0.42155, 0.94147, 0.18031], [0.56651, 0.04518, 0.82062], [0.57486, 0.44044, 0.31934], [0.4238, 0.53733, 0.67311], [0.92082, 0.54256, 0.81333], [0.07515, 0.46833, 0.17599], [0.15839, 0.25372, 0.43559], [0.8713, 0.73715, 0.58366], [0.36672, 0.74638, 0.93523], [0.62177, 0.26075, 0.08819], [0.651, 0.24997, 0.56043], [0.37699, 0.75533, 0.41205], [0.84547, 0.75941, 0.07184], [0.12333, 0.24892, 0.92415]]}, "additives_sites": "One ordered arrangement, the lowest that the learned potential PET-MAD found on relaxing candidates. It also gave the starting volume.", "run_times": ["search of arrangements with the learned potential PET-MAD (24 atoms): 263 s on 16 vCPUs (AMD EPYC).", "r²SCAN relaxation of the cell (24 atoms): 1,028 s on 16 vCPUs (AMD EPYC).", "r²SCAN relaxation of the cell (24 atoms): 597 s on 60 vCPUs (AMD EPYC).", "r²SCAN bands in the DFT code (24 atoms): 113 s on 60 vCPUs (AMD EPYC)."]}